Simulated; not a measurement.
{"formula": "Cs3YF6", "space_group": "P2_1/c", "property": "spin–orbit splittings at the band edges", "method": {"name": "r²SCAN with spin–orbit coupling", "program": "dft", "known_error": "In our tests on 11 semiconductors with no atom heavier than tellurium, r²SCAN's split-off energies were typically 5% under the measured ones (in Carrier and Wei, arXiv:cond-mat/0403409), while its gaps are usually too narrow, and its spin splittings have had only one test against measurement (Sakano et al., arXiv:1205.3005)."}, "notes": ["The bands, and so the gap, were made self-consistent with spin–orbit coupling, with no atom moved.", "The crystal has an inversion, which with time reversal keeps every level twofold, so no band's spins are split.", "Coordinates of k are in the reciprocal axes of the conventional cell.", "The remaining notes are on the crystal's structure and ground state.", "The gap of a halide in r²SCAN is typically 25 to 35% too narrow, by our tests."], "caution": "The crystal's structure or ground state is in some doubt; see the notes after the results.", "structure": {"cell": {"a": 6.886, "b": 7.093, "c": 11.937, "beta": 125.22}, "sites": [["Cs", "2a", 0, 0, 0], ["Cs", "4e", 0.2348, 0.0411, 0.748], ["Y", "2d", 0.5, 0, 0.5], ["F", "4e", 0.2064, 0.1752, 0.4594], ["F", "4e", 0.2683, 0.7537, 0.4366], ["F", "4e", 0.3857, 0.0479, 0.29]], "relaxed_in": "r²SCAN", "starting_structure": "a calculated one from the Open Quantum Materials Database"}, "values": {"r²SCAN_gap_without_the_coupling_eV": 7.09, "r²SCAN_gap_with_the_coupling_eV": 7.08, "valence_top_at": "zone-boundary point k = (0, 0.5, 0.5)", "conduction_bottom_at": "Γ", "valence_spin_splitting_meV": 0, "valence_spin_splitting_coefficient_α_eV_Å": 0, "conduction_spin_splitting_meV": 0, "conduction_spin_splitting_coefficient_α_eV_Å": 0}, "ground_state": {"method": "r²SCAN", "program": "dft", "energy_above_hull_meV_per_atom": 7, "magnetic_order": "none"}, "notes_on_the_results": {"notes": ["Without the coupling, neither edge is a threefold level that lies clear of the other bands, so no split-off energy is given.", "The remaining notes are on the crystal's structure and ground state.", "The crystal lies 7 meV per atom above another structure of this formula, one built by analogy with a form of Cs₃ErCl₆, in space group C2/c."]}, "run_times": {"this_property": ["r²SCAN+SOC single point with band energies (20 atoms, 24 k-points, with a search for the band edges over many further k-points): 33 s on 16 vCPUs (Intel Xeon)."]}}